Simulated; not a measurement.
{"formula": "Mg2Si2AsP3", "space_group": "C2", "property": "point defect", "of": {"defect": "C on P's site", "site": ["P", "2b", 0, 0.7171, 0.5]}, "method": {"name": "DD-RSH-CAM supercell at one k-point, with the atoms held where r²SCAN left them after a search in PBEsol, and corrected for its size", "program": "VASP 6.6.1, with our DFT code for the band gap and the permittivities, and pydefect 0.10.1 for the correction", "known_error": "Four deep acceptors' levels were 0.4 to 1.2 eV deeper than measured."}, "notes": ["VASP then ran DD-RSH-CAM on four of the defect's structures and on the perfect cell, with the atoms held. Those are the states that were stable in r²SCAN or might become so, and the hybrid hasn't tested any other charge. The valence-band top is the perfect cell's highest level, moved by r²SCAN's step from its k-point to the true top, and the gap of 2.1 eV is DD-RSH-CAM's by our DFT code. DD-RSH-CAM's share of exact exchange falls from 100% at short range to 13% at long range, which is the inverse of the crystal's electronic permittivity, and is half way between at 0.4 Å.", "The remaining notes are on the crystal's structure and ground state.", "The gap in r²SCAN is typically 20 to 30% too narrow, by our tests."], "caution": "Some of these results are doubtful; see the notes after them.", "structure": {"cell": {"a": 11.771, "b": 5.752, "c": 5.788, "beta": 118.86}, "sites": [["Mg", "4c", 0.129, 0, 0.8723], ["Si", "4c", 0.127, 0.512, 0.3821], ["As", "2a", 0, 0.2937, 0], ["P", "2b", 0, 0.7171, 0.5], ["P", "4c", 0.2502, 0.2594, 0.7063]], "relaxed_in": "r²SCAN", "starting_structure": "a calculated one from the Open Quantum Materials Database"}, "values": {"stable_charges": null, "transition_levels": null}, "ground_state": {"method": "r²SCAN", "program": "our DFT code", "energy_above_hull_meV_per_atom": 3, "magnetic_order": "none"}, "notes_on_the_results": {"notes": ["Charges from +1 to −1 were calculated, in a supercell of 48 atoms whose images lie 10.5 Å apart. There, at one mean-value k-point, away from Γ, VASP relaxed seven defect structures with PBEsol, and then, with r²SCAN, the best at each charge that the defect held. A relaxation stops, often at its first step in the second functional, once it is predicted to gain under 4 meV more in the first or 8 meV in the second, and that gain is counted. One that runs out of steps may have up to 50 meV left. The size correction (after Kumagai and Oba) uses a static permittivity of 10.2 to 10.6 by axis. Of two sites it is on the one that is lowest at a charge of −1, by 0.14 eV in PBEsol. Its other charges were started only there, and on another site its levels may differ.", "Its levels in DD-RSH-CAM aren't settled, since at a charge of +1 a carrier has a wide orbital, which in so small a cell gains up to 0.2 eV too much by exchange with itself.", "Counting from the valence-band top, the study from r²SCAN's energies, in HSE06's gap of 1.9 eV, has (0/−1) at 0.09 eV. That puts (0/−1) 1.84 eV below HSE06's conduction-band bottom.", "These further numbers aren't settled. By DD-RSH-CAM's own states, at +1, 0 and −1, (+1/0) lies 0.10 eV above the valence-band top, and (0/−1) lies 0.23 eV above the valence-band top. The energy of so spread a hole depends on the cell. At its one k-point, the perfect crystal's highest filled level lies 0.21 eV below the valence-band top, and the hole gains up to 0.23 eV by exchange with itself. At a charge of 0 another structure lies 0.10 eV lower, but there a carrier has a wide orbital, which in so small a cell gains too much by exchange with itself."]}, "run_times": {"this_property": ["Our DFT code, r²SCAN DFPT permittivity and Born charges with their ground state (8 atoms, 96 k-points, further k-points of its own for the field's response): 26 s on 16 vCPUs (AMD EPYC).", "Our DFT code, RPA@r²SCAN dielectric matrix at one q-point with its ground state (8 atoms, 4 k-points, 716 empty bands, 150 eV screening cutoff): 12 s on 16 vCPUs (AMD EPYC).", "Our DFT code, DD-RSH-CAM single point (8 atoms, 60 k-points): 42 s on 16 vCPUs (AMD EPYC).", "Our DFT code, DD-RSH-CAM's screened stand-in single point with band energies (8 atoms, 60 k-points, bands at 4 k-points): 65 s on 16 vCPUs (AMD EPYC).", "Our DFT code, r²SCAN single point (8 atoms, 60 k-points): 11 s on 4 vCPUs (AMD EPYC).", "Our DFT code, HSE06 single point with band energies (8 atoms, 60 k-points, bands at 4 k-points): 62 s on 16 vCPUs (AMD EPYC).", "Our DFT code, r²SCAN single point with band energies (8 atoms, 5×5×5 k-mesh, bands at 4 k-points): 10 s on 4 vCPUs (AMD EPYC).", "Our DFT code, r²SCAN DFPT Γ-point phonons, permittivity and Born charges with their ground state (8 atoms, 96 k-points, further k-points of its own for the field's response): 38 s on 16 vCPUs (AMD EPYC).", "pydefect, finite-size charge corrections, 13 runs: 2 to 3 s each on 4 vCPUs (AMD EPYC), summing to 34 s.", "Its runs, timed or not, include those on the perfect crystal, and the semilocal search for the defect's structures."]}}